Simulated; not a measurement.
{"formula": "HfPt5Al", "space_group": "P4/mmm", "property": "relaxed structure and formation energy", "method": {"name": "r²SCAN", "program": "our DFT code", "known_error": "On alloys and other crystals with few anions or none in our tests, it missed measured formation enthalpies by 0.05 eV per atom and volumes by 1.5% on average. Its competing phases and elements may have used any of our builds. Put on one zero, their energies agreed within 0.13 meV per atom in nine of ten, but about one magnetic run in fifty ended in another state."}, "notes": ["A learned potential took the relaxation's first steps, and DFT finished it. No distortion of lower symmetry was looked for, except any that an order of spins or orbitals brings, so the crystal may be unstable against one.", "The values with spin–orbit coupling rest on a further run, with no atom moved. All the others leave it out. In our tests on six compounds, our DFT code and VASP differed by 0.01 eV per atom on average in the coupling's effect on the formation energy.", "The hull is built from a list of measured and predicted phases of these elements, in the same method. Most of those were relaxed by a learned potential and then loosely by DFT, which in a few left the potential's cell as it was.", "In our tests the cohesive energies of 22 transition metals missed by 0.4 eV per atom on average, and a compound carries its elements' errors in proportion.", "The states at the Fermi level are averaged over about 0.1 eV.", "A label such as Pt1 counts that element's sites, in the structure's order.", "The formation energy is relative to hcp Hf, fcc Pt and fcc Al.", "Our list of phases has no other structure of this formula, so none was compared."], "values": {"formation_energy_eV_per_atom": -1.029, "energy_above_hull_meV_per_atom": 16, "cohesive_energy_eV_per_atom": 6.51, "band_gap_eV": 0.0, "states_at_fermi_level_per_eV_per_atom": 0.29, "unenhanced_sommerfeld_coefficient_mJ_per_K2_per_mol_of_atoms": 0.68, "density_g_per_cm3": 17.37, "volume_Å3_per_atom": 16.13, "magnetic_order": "none", "formation_energy_with_spin_orbit_eV_per_atom": -0.99, "band_gap_with_spin_orbit_eV": 0.0, "states_at_fermi_level_with_spin_orbit_per_eV_per_atom": 0.33, "dimensions_of_bonding": 3, "is_polar": false, "nearest_neighbours_Å": {"Pt–Al": 2.52, "Hf–Pt": 2.83}, "neighbours": {"Hf": "12 Pt at 2.83 Å [cuboctahedron]", "Pt1": "4 Hf at 2.83 Å and 8 Pt at 2.83 Å [cuboctahedron]", "Pt2": "2 Al at 2.52 Å (105° apart), 7 Pt (6 at 2.83 and 1 at 3.06 Å) and 2 Hf at 2.83 Å", "Al": "8 Pt at 2.52 Å [cube]"}, "shortest_distances_of_other_pairs_Å": {"Hf–Hf": 4.0, "Al–Al": 4.0}, "lowest_mixture_of_other_formulas": [{"formula": "HfPt3", "space_group": "P6_3/mmc", "share_of_atoms": 0.571, "formation_energy_eV_per_atom": -1.15, "structure_is_from": "the Materials Project"}, {"formula": "Pt2Al", "space_group": "Pmma", "share_of_atoms": 0.429, "formation_energy_eV_per_atom": -0.906, "structure_is_from": "the Materials Project"}], "energy_above_that_mixture_meV_per_atom": 16}, "structure": {"cell": {"a": 3.996, "c": 7.073}, "sites": [["Hf", "1a", 0, 0, 0], ["Pt", "1c", 0.5, 0.5, 0], ["Pt", "4i", 0, 0.5, 0.2836], ["Al", "1d", 0.5, 0.5, 0.5]], "relaxed_in": "r²SCAN", "before_relaxation": {"source": "a calculated one from the Alexandria database", "space_group": "P4/mmm", "cell": {"a": 4.023, "c": 7.125}, "sites": [["Hf", "1a", 0, 0, 0], ["Pt", "1c", 0.5, 0.5, 0], ["Pt", "4i", 0, 0.5, 0.2826], ["Al", "1d", 0.5, 0.5, 0.5]]}}, "notes_on_the_results": {"notes": ["The relaxed crystal is itself among the listed phases, one from Alexandria.", "No lower state came from starting with parallel spins."]}, "run_times": {"relaxation_and_ground_state": ["The learned potential PET-MAD, first guess at the structure, which DFT may not use (7 atoms): 14 s on 4 vCPUs (AMD EPYC).", "Our DFT code, r²SCAN single point, 5 runs (7 atoms): from 6 s (72 k-points, spin-polarised) to 14 s (810 k-points) on 4 vCPUs (AMD EPYC), summing to 41 s.", "Our DFT code, r²SCAN relaxation (7 atoms, 384 k-points, 4 steps): 14 s on 4 vCPUs (AMD EPYC).", "Our DFT code, r²SCAN relaxation (7 atoms, 810 k-points, 4 steps): 10 s on 16 vCPUs (AMD EPYC).", "Our DFT code, r²SCAN single point with band energies (7 atoms, 384 k-points, bands at 175 k-points): 17 s on 4 vCPUs (AMD EPYC).", "Our DFT code, r²SCAN single point with density of states (7 atoms, 216 k-points, 1,728-point k-mesh for the density of states): 15 s on 4 vCPUs (AMD EPYC).", "Our DFT code, r²SCAN+SOC single point with density of states (7 atoms, 216 k-points, 1,728-point k-mesh for the density of states): 19 s on 16 vCPUs (AMD EPYC).", "Together these used 14 vCPU-minutes."]}}